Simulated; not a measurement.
{"formula": "Zr3Fe4Ge2", "space_group": "P-62m", "property": "orbital make-up of the electronic states", "method": {"name": "r²SCAN, with Löwdin's projections of the states", "program": "our DFT code", "known_error": "In our tests on 61 crystals, our DFT code and VASP agreed within 0.05 eV on a centre and 1 point on a share nine times in ten, but another choice of orbitals often changes a share by 10 to 60% of itself, and typically moves a centre by 0.1 eV, or by 0.3 for an early metal's d and 0.7 for a metal's p."}, "notes": ["Our DFT code projects the states on free atoms' orbitals, made orthogonal by Löwdin's method, and our own script averages over energy, so counts and shares are approximate.", "A shell's centre is the mean energy of the middle 80% of its filled states, over all its element's atoms, and its marks are the means around their 10% and 90% points. Its count includes its share of the bonds, so a formally empty shell has one too.", "Energies are from the Fermi level, and states are counted down to −12 eV, or −17 for Zr 4d, Ge 4s and Ge 4p. A shell may have gaps between its marks, so its centre is a mean and needn't be a level. Weight in a distant band can pull a mark far out, and the centre too.", "Densities of states are of both spins, and are converged to about 5%, except beside narrow peaks and in dips. Those at the Fermi level are averaged over about 0.1 eV, so beside a steep edge they take in its tail.", "The rest of the states lies in shells that aren't named, such as most elements' outer s, or in no orbital, as between the atoms. Most metals' empty p shells aren't projected on, so their neighbours' counts and shares take in part of that weight.", "The remaining notes are on the crystal's structure and ground state.", "r²SCAN puts the magnetic metals Cr, Fe and Co too low in energy beside many of their compounds, so one that has been made can seem unstable, most of all where that element is among its competing phases.", "r²SCAN can give a metal moments that are too large, or that the real one lacks, and can choose the wrong order."], "values": {"filled_shells": {"Zr 4d": {"electrons_per_atom": 3.2, "centre_eV": -2.24, "lower_mark_eV": -5.7, "upper_mark_eV": -0.4}, "Fe 3d": {"electrons_per_atom": 6.7, "centre_eV": -2.45, "lower_mark_eV": -4.1, "upper_mark_eV": -0.7}, "Ge 4s": {"electrons_per_atom": 1.3, "centre_eV": -9.23, "lower_mark_eV": -10.1, "upper_mark_eV": -6.2}, "Ge 4p": {"electrons_per_atom": 3.2, "centre_eV": -3.06, "lower_mark_eV": -5.0, "upper_mark_eV": -1.2}}, "states_at_the_fermi_level_per_eV_per_atom": 0.72, "mean_states_per_eV_per_atom_in_ranges_from_the_fermi_level": {"−1.5 to 0 eV": 0.93, "−0.3 to 0 eV": 0.89, "0 to 0.3 eV": 0.6, "0 to 1.5 eV": 0.62}, "shares_at_the_fermi_level_percent": {"Fe 3d": 52, "Zr 4d": 33, "Ge 4p": 4, "the rest": 10}, "states_at_the_fermi_level_per_eV_per_atom_of_its_element": {"Zr 4d": 0.71, "Fe 3d": 0.84, "Ge 4s": 0.01, "Ge 4p": 0.14}}, "structure": {"cell": {"a": 6.782, "c": 3.639}, "sites": [["Zr", "3f", 0.407, 0, 0], ["Fe", "1a", 0, 0, 0], ["Fe", "3g", 0.7571, 0, 0.5], ["Ge", "2d", "1/3", "2/3", 0.5]], "relaxed_in": "r²SCAN", "starting_structure": "a calculated one from the Alexandria database"}, "ground_state": {"method": "r²SCAN", "program": "our DFT code", "energy_above_hull_meV_per_atom": 65, "magnetic_order": "antiferromagnetic"}, "notes_on_the_results": {"notes": ["Within 1.5 eV of the Fermi level the density of states, per eV and atom and averaged over about 0.1 eV, is highest (1.50) at −1.15 eV. Within 1.5 eV of the Fermi level it is lowest (0.35) at +0.50 eV."]}, "run_times": {"this_property": ["Our DFT code, r²SCAN single point with density of states (18 atoms, 180 k-points, 1,080-point k-mesh for the density of states, spin-polarised): 2.6 min on 16 vCPUs (AMD EPYC)."]}}